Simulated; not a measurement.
{"material": "amorphous Si₇₆Al₂₄ oxide", "family": "silicate glasses and oxynitrides", "design": {"base": "Si", "second": "Al", "second_percent": 24, "third": null, "third_percent": 0, "fourth": null, "fourth_percent": 0, "nitrogen": 0}, "nominal_atomic_percent": {"Al": 8.33, "O": 65.28, "Si": 26.39}, "method": "One cell of this glass, which learned potentials quenched from the melt and DFT then relaxed. One cell's values scatter about the glass's. Springs kept the hot anions from pairing. So fast a quench leaves more disorder than a real glass has, and the composition may really crystallise or unmix. VASP then calculated the cells in r²SCAN+rVV10 at one k-point, without spin. A learned potential proposes how the ions follow a strain or a field, and directions in which it slides are pinned. That can leave one cell's modulus a fifth too high. The moduli are Voigt's averages, an upper bound. Neighbours are counted within 1.32 times the cation's usual distance to its three nearest anions, and their means are over the cations. The mean bond length averages each kind of bond's median. The formation energy is from the elements' crystals and molecules, with no correction. The electrons' responses are plain r²SCAN's. The spectrum is of independent electrons on a finer mesh, with the empty bands raised by HSE06's shift. Tauc's line is fitted where α is 30,000 to 200,000 per cm, and no gap is given where it ends well below the cells' lowest transitions. The index is at 633 nm, from ε∞ in a finite field, with that spectrum's dispersion.", "check_against_measurements": {"summary": "Against measurements on dense films and bulk glasses of oxides and oxynitrides, this method's mean error, and its root-mean-square error in a change, were: density 1% low and 5% (45 cases); Young's modulus 18% low and 21% (29 cases); index 1% high and 3% (34 cases); dielectric constant κ 3% low and 37% (76 cases); Tauc gap 13% low and 23% (31 cases, and 1 with no value). Over amorphous materials of all sorts, they were 1% high and 2% for 50 bond lengths, and 1% high and 13% for 53 coordination numbers. No formation energy or thermal conductivity was compared.", "properties": {"density": {"bar": "met", "least_change_taken_as_resolved": "12%"}, "Young's modulus": {"bar": "missed, with an error in a change of 21% (23% among films), against a bar of 11% and 64% for predicting no change", "least_change_taken_as_resolved": "26%"}, "refractive index": {"bar": "missed, with an error in a change of 4.1% among films, against a bar of 3.5% and 19% for predicting no change", "least_change_taken_as_resolved": "7%"}, "dielectric constant κ": {"bar": "missed, with an error in a change of 37% (45% among films), against a bar of 15% and 90% for predicting no change", "least_change_taken_as_resolved": "57%"}, "Tauc gap": {"bar": "missed, with an error in a change of 23%, against a bar of 9% and 39% for predicting no change", "least_change_taken_as_resolved": "26%"}, "mean bond length": {"bar": "missed, with an error in a change of 2.7% among films, against a bar of 2% and 22% for predicting no change", "least_change_taken_as_resolved": "4%"}, "mean coordination number": {"bar": "missed, with an error in a change of 13% (15% among films), against a bar of 10% and 69% for predicting no change", "least_change_taken_as_resolved": "17%"}}}, "atoms_in_the_cell": {"Al": 8, "O": 64, "Si": 26}, "density_g_per_cm3": 2.236, "youngs_modulus_gpa": 69.989, "mean_coordination": 3.971, "mean_bond_length_angstrom": 1.644, "formation_energy_ev_per_atom": -2.991, "bulk_modulus_gpa": 38.215, "shear_modulus_gpa": 29.29, "failures": [], "structure_from_the_learned_potential": {"cubic_cell_side_angstrom": 11.372, "positions_angstrom": {"Al": [[9.462, 10.978, 11.067], [7.419, 7.507, 7.253], [3.171, 6.016, 6.866], [1.97, 3.734, 6.44], [9.873, 6.968, 0.767], [3.023, 7.291, 9.739], [10.401, 3.063, 2.254], [2.696, 0.914, 7.446]], "O": [[6.967, 6.0, 7.963], [2.6, 8.926, 10.146], [3.684, 11.331, 10.624], [9.563, 7.408, 10.516], [1.337, 2.134, 7.0], [10.494, 8.84, 6.047], [5.569, 0.91, 0.748], [6.909, 7.853, 10.278], [8.616, 3.559, 9.924], [8.85, 8.162, 8.16], [10.047, 1.701, 3.185], [4.147, 10.025, 8.332], [11.078, 11.164, 10.307], [6.352, 6.235, 0.902], [7.07, 1.451, 2.801], [2.352, 8.329, 1.684], [1.922, 11.134, 8.715], [9.46, 10.248, 1.299], [10.911, 10.938, 4.536], [8.356, 0.306, 4.704], [11.282, 7.448, 1.54], [7.298, 3.026, 0.723], [5.489, 6.751, 4.999], [3.822, 2.07, 8.097], [5.09, 3.088, 2.132], [3.333, 0.308, 5.977], [11.089, 6.841, 7.603], [8.776, 4.166, 7.44], [6.165, 8.605, 7.609], [4.24, 8.938, 5.891], [1.539, 6.419, 9.648], [8.971, 5.566, 1.287], [3.735, 4.26, 6.735], [3.583, 1.704, 3.804], [3.833, 10.507, 1.791], [8.298, 7.899, 1.642], [10.31, 1.822, 5.742], [1.672, 6.242, 3.114], [4.466, 6.658, 10.425], [0.004, 4.3, 2.8], [4.248, 8.363, 3.363], [6.124, 3.543, 7.828], [4.99, 8.458, 0.799], [3.671, 7.375, 7.96], [10.857, 4.794, 9.125], [11.13, 0.112, 7.54], [7.349, 5.94, 3.333], [5.624, 0.037, 4.482], [9.458, 8.952, 3.653], [1.546, 4.147, 4.879], [10.462, 2.439, 8.347], [6.997, 4.72, 5.626], [0.682, 8.609, 3.815], [8.584, 1.068, 10.935], [11.326, 9.186, 8.557], [8.58, 9.887, 10.057], [7.954, 7.202, 5.638], [5.145, 2.209, 5.818], [2.604, 3.865, 2.527], [1.616, 5.174, 7.442], [10.005, 2.968, 0.638], [3.009, 6.762, 5.341], [3.098, 1.598, 1.253], [7.268, 10.133, 2.852]], "Si": [[4.204, 7.711, 4.819], [6.992, 6.167, 4.875], [3.573, 2.602, 2.452], [4.045, 0.371, 0.771], [4.612, 8.749, 7.44], [8.424, 8.34, 9.891], [5.685, 7.297, 11.237], [4.773, 2.991, 7.173], [1.131, 7.655, 2.54], [8.639, 2.615, 11.25], [9.648, 3.783, 8.737], [9.888, 0.833, 4.502], [7.061, 0.127, 3.724], [10.766, 9.317, 4.507], [0.551, 5.841, 8.551], [6.276, 2.129, 1.569], [7.662, 6.316, 1.823], [1.452, 4.663, 3.359], [11.077, 1.652, 7.119], [3.86, 8.889, 1.885], [4.418, 0.998, 5.002], [3.144, 10.28, 9.57], [10.439, 8.293, 7.546], [7.224, 4.605, 7.241], [8.626, 9.388, 2.341], [0.23, 10.734, 8.895]]}}, "structure_relaxed_by_dft": {"cubic_cell_side_angstrom": 11.352, "positions_angstrom": {"Al": [[9.435, 10.966, 11.047], [7.405, 7.504, 7.227], [3.156, 6.01, 6.846], [1.964, 3.723, 6.443], [9.859, 6.96, 0.764], [3.024, 7.276, 9.718], [10.388, 3.044, 2.238], [2.676, 0.912, 7.442]], "O": [[6.935, 6.003, 7.938], [2.606, 8.907, 10.133], [3.686, 11.315, 10.602], [9.556, 7.394, 10.49], [1.321, 2.129, 6.995], [10.478, 8.827, 6.032], [5.575, 0.922, 0.749], [6.905, 7.843, 10.256], [8.586, 3.567, 9.917], [8.836, 8.142, 8.138], [10.008, 1.694, 3.171], [4.134, 10.019, 8.308], [11.056, 11.146, 10.311], [6.348, 6.207, 0.887], [7.047, 1.435, 2.824], [2.357, 8.317, 1.673], [1.909, 11.114, 8.71], [9.423, 10.231, 1.289], [10.9, 10.925, 4.521], [8.341, 0.282, 4.713], [11.258, 7.46, 1.537], [7.316, 3.033, 0.769], [5.489, 6.748, 4.997], [3.803, 2.065, 8.082], [5.088, 3.095, 2.142], [3.3, 0.303, 5.97], [11.074, 6.824, 7.581], [8.766, 4.189, 7.434], [6.156, 8.605, 7.58], [4.224, 8.938, 5.864], [1.535, 6.418, 9.637], [8.973, 5.543, 1.274], [3.731, 4.259, 6.73], [3.581, 1.681, 3.784], [3.844, 10.497, 1.782], [8.287, 7.871, 1.636], [10.281, 1.821, 5.735], [1.658, 6.235, 3.104], [4.466, 6.638, 10.394], [11.348, 4.279, 2.805], [4.264, 8.344, 3.341], [6.122, 3.526, 7.82], [4.995, 8.442, 0.786], [3.664, 7.371, 7.935], [10.833, 4.794, 9.127], [11.093, 0.11, 7.542], [7.336, 5.912, 3.318], [5.606, 0.01, 4.501], [9.447, 8.934, 3.64], [1.545, 4.15, 4.885], [10.427, 2.44, 8.34], [6.983, 4.702, 5.614], [0.698, 8.604, 3.811], [8.55, 1.071, 10.908], [11.31, 9.166, 8.547], [8.578, 9.875, 10.017], [7.954, 7.179, 5.62], [5.125, 2.202, 5.804], [2.601, 3.864, 2.535], [1.612, 5.163, 7.437], [10.017, 2.949, 0.618], [3.002, 6.753, 5.321], [3.098, 1.611, 1.236], [7.241, 10.094, 2.859]], "Si": [[4.2, 7.701, 4.8], [6.984, 6.147, 4.86], [3.568, 2.602, 2.448], [4.05, 0.383, 0.764], [4.6, 8.745, 7.412], [8.417, 8.326, 9.863], [5.683, 7.276, 11.207], [4.765, 2.985, 7.165], [1.134, 7.652, 2.532], [8.629, 2.615, 11.236], [9.625, 3.788, 8.735], [9.865, 0.831, 4.496], [7.039, 0.105, 3.739], [10.755, 9.304, 4.495], [0.549, 5.831, 8.544], [6.276, 2.132, 1.589], [7.656, 6.282, 1.809], [1.444, 4.658, 3.363], [11.044, 1.65, 7.115], [3.865, 8.879, 1.87], [4.396, 0.982, 4.999], [3.139, 10.264, 9.555], [10.424, 8.277, 7.53], [7.207, 4.6, 7.231], [8.603, 9.364, 2.335], [0.224, 10.714, 8.895]]}}, "run_times": ["melt and quench on the learned potential PET-MAD-S 1.6, 6 runs (98 atoms): 2,923 to 3,448 s each on 4 vCPUs (Intel Xeon).", "r²SCAN+rVV10 relaxation in VASP, 6 runs (98 atoms): 267 to 419 s each on 16 vCPUs (AMD EPYC, Intel Xeon).", "r²SCAN response to a field in VASP, 4 runs (98 atoms): 733 to 1,367 s each on 16 vCPUs (AMD EPYC, Intel Xeon).", "r²SCAN+rVV10 force constants in VASP, 4 runs (98 atoms): 367 to 685 s each on 16 vCPUs (AMD EPYC, Intel Xeon).", "r²SCAN+rVV10 elastic constants in VASP, 6 runs (98 atoms): 720 to 1,055 s each on 16 vCPUs (AMD EPYC, Intel Xeon).", "HSE06 levels in VASP, 4 runs (98 atoms): 103 to 165 s each on 16 vCPUs (AMD EPYC, Intel Xeon).", "r²SCAN optical spectrum in VASP, 4 runs (98 atoms): 388 to 696 s each on 16 vCPUs (AMD EPYC, Intel Xeon).", "r²SCAN response to a field in VASP (again, by damped steps, as the Born charges had missed their sum rule), 3 runs (98 atoms): 892 to 2,773 s each on 16 vCPUs (AMD EPYC, Intel Xeon)."]}